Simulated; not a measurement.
{"material": "amorphous Mg₀.₅Si₀.₅O₁.₂₉N₀.₁₄ on monolayer WS₂", "family": "amorphous insulators on monolayer channels", "design": {"channel": "WS2", "host": "Si", "guest": "Mg", "share": 0.5, "nitrogen": 0.1}, "what": "one cell of amorphous Mg₀.₅Si₀.₅O₁.₂₉N₀.₁₄", "formula": "Mg26N8O66Si26", "method": "Quenched from the melt with the learned potential PET-MAD, which also gave the vibrations, and relaxed with its cell in r²SCAN (our DFT code). The gap with vibrations is from one snapshot, so its difference from the gap at rest is noisy. A gap is at Γ. It passes over one filled level for every 20 anions, and up to as many empty ones that are spread over fewer than ten atoms. The optical permittivity is from r²SCAN in VASP.", "check_against_measurements": {"summary": "This method failed its check, against 20 barriers for holes by photoemission on MoS₂ and WS₂ of one or more layers. A change of insulator was 1.31 eV off (root mean square), where 0.5 was allowed and predicting no change gives 1.28. The values were 1.0 eV off, and the worst, one each of TiO₂ and ZnO, 2.5 eV. Three changes of channel on silica were 0.95 eV off, against 0.57. Six conduction edges by internal photoemission were from 0.4 eV too low to 1.4 eV too high. These figures are from before hydrogen was tethered to the anions in the melt. The channel's gap, which the barrier for electrons subtracts, is unchecked, as are the density, the permittivity and the bonds.", "properties": {}}, "caveats": ["By our own rule, a cell is partly crystallised if its cations' strongest Bragg peak is over half a perfect crystal's. Glassy ones have 0.15 to 0.4 of it, and some lie between.", "The hybrid's gaps of these glasses can miss those of real films by about 2 eV either way. Silica's is 9.9 eV against a measured 8.9 (Afanas'ev and Stesmans, 2000)."], "quench_ps": 14.1, "partly_crystallised": false, "density_g_cm3": 2.555, "optical_permittivity_zz": 2.55, "gap_ev": {"r2scan": 3.784, "hse06": 4.805, "dielectric_dependent_pbe0": 6.855, "dielectric_dependent_pbe0_with_vibrations": 6.632}, "cations": {"Mg": {"anions_around": 4.423, "median_bond_angstrom": 2.032}, "Si": {"anions_around": 4.0, "median_bond_angstrom": 1.637}}, "largest_force_left_ev_angstrom": 0.032, "structure_from_learned_potential": {"lattice_angstrom": [[11.807, 0.0, 0.0], [0.0, 11.807, 0.0], [0.0, 0.0, 11.807]], "sites_fractional": [["O", 0.522, 0.8918, 0.265], ["O", 0.0493, 0.8204, 0.3507], ["Si", 0.3298, 0.5159, 0.0223], ["O", 0.621, 0.4688, 0.0668], ["Si", 0.5555, 0.546, 0.1575], ["Si", 0.9557, 0.4184, 0.2184], ["O", 0.6973, 0.3362, 0.8849], ["Mg", 0.1684, 0.6258, 0.8427], ["Mg", 0.4738, 0.183, 0.4997], ["O", 0.6354, 0.6703, 0.4499], ["O", 0.5633, 0.5095, 0.2952], ["O", 0.2814, 0.8876, 0.7221], ["Si", 0.5991, 0.9809, 0.6358], ["Mg", 0.9843, 0.8704, 0.4981], ["O", 0.2493, 0.543, 0.701], ["Mg", 0.891, 0.5661, 0.7727], ["O", 0.038, 0.2388, 0.4149], ["Si", 0.7166, 0.7463, 0.158], ["N", 0.4195, 0.8785, 0.4613], ["Mg", 0.9773, 0.1112, 0.906], ["O", 0.2332, 0.3555, 0.2822], ["O", 0.848, 0.9905, 0.8774], ["O", 0.4254, 0.5478, 0.1146], ["Mg", 0.137, 0.1924, 0.1061], ["O", 0.9202, 0.0165, 0.4353], ["O", 0.4477, 0.2963, 0.6088], ["Mg", 0.7864, 0.4176, 0.5415], ["O", 0.6001, 0.6746, 0.1509], ["O", 0.3556, 0.0348, 0.2706], ["O", 0.0844, 0.2204, 0.96], ["O", 0.7169, 0.0093, 0.7005], ["Mg", 0.5978, 0.9298, 0.4273], ["Si", 0.7613, 0.3154, 0.7629], ["O", 0.0638, 0.4917, 0.2493], ["O", 0.8366, 0.2528, 0.505], ["O", 0.2622, 0.9808, 0.0601], ["Mg", 0.4339, 0.172, 0.2017], ["Si", 0.8932, 0.5952, 0.0359], ["O", 0.3041, 0.2183, 0.1013], ["O", 0.8132, 0.5527, 0.4497], ["N", 0.1224, 0.0199, 0.2432], ["O", 0.4156, 0.2542, 0.3607], ["Mg", 0.9364, 0.864, 0.812], ["O", 0.5653, 0.0694, 0.1337], ["Si", 0.8434, 0.022, 0.3196], ["Si", 0.9005, 0.2535, 0.3856], ["O", 0.8851, 0.3785, 0.3282], ["O", 0.0888, 0.3992, 0.5773], ["Si", 0.6269, 0.9653, 0.2036], ["O", 0.1983, 0.3324, 0.7457], ["Si", 0.307, 0.5809, 0.4352], ["O", 0.0231, 0.6375, 0.0207], ["Mg", 0.185, 0.7324, 0.3259], ["O", 0.3119, 0.4445, 0.4694], ["Mg", 0.2707, 0.8482, 0.5527], ["Mg", 0.2366, 0.9287, 0.9026], ["O", 0.5962, 0.4544, 0.5217], ["O", 0.3443, 0.2038, 0.869], ["O", 0.6606, 0.3065, 0.6629], ["O", 0.3162, 0.601, 0.9182], ["O", 0.0925, 0.8094, 0.1454], ["N", 0.8685, 0.1598, 0.2815], ["O", 0.2423, 0.6898, 0.4899], ["Si", 0.2495, 0.9739, 0.192], ["Mg", 0.5523, 0.9507, 0.9772], ["N", 0.6867, 0.88, 0.1038], ["O", 0.9079, 0.0983, 0.0626], ["Mg", 0.8898, 0.1152, 0.6125], ["Si", 0.1049, 0.2682, 0.5374], ["O", 0.7684, 0.7231, 0.2848], ["N", 0.7061, 0.9946, 0.3173], ["O", 0.9874, 0.2974, 0.154], ["Si", 0.3982, 0.9061, 0.3272], ["Si", 0.3034, 0.3263, 0.398], ["O", 0.9059, 0.9348, 0.2225], ["Mg", 0.1042, 0.0014, 0.6703], ["Mg", 0.8453, 0.9416, 0.0456], ["Mg", 0.7991, 0.8254, 0.6377], ["N", 0.4982, 0.4538, 0.7577], ["O", 0.8283, 0.4237, 0.7075], ["O", 0.42, 0.881, 0.8995], ["O", 0.6358, 0.8597, 0.5782], ["Si", 0.2009, 0.4828, 0.2327], ["O", 0.8142, 0.6989, 0.0736], ["O", 0.9624, 0.8514, 0.9769], ["Mg", 0.095, 0.0652, 0.4136], ["Si", 0.4109, 0.864, 0.7638], ["O", 0.8424, 0.7756, 0.4871], ["Mg", 0.5061, 0.7508, 0.5479], ["Si", 0.5476, 0.3856, 0.6439], ["O", 0.4432, 0.6088, 0.4657], ["O", 0.0537, 0.5224, 0.7725], ["O", 0.847, 0.5282, 0.9293], ["Si", 0.7561, 0.073, 0.8195], ["O", 0.29, 0.8487, 0.2567], ["N", 0.8305, 0.1878, 0.7739], ["O", 0.3662, 0.3973, 0.9584], ["O", 0.4934, 0.967, 0.7177], ["O", 0.7694, 0.2669, 0.0992], ["O", 0.6481, 0.0734, 0.9056], ["O", 0.233, 0.241, 0.4853], ["O", 0.2174, 0.4865, 0.0953], ["Mg", 0.1781, 0.1933, 0.8358], ["Mg", 0.6455, 0.1872, 0.0244], ["Mg", 0.7679, 0.4096, 0.0174], ["O", 0.9423, 0.939, 0.6549], ["Si", 0.3726, 0.2588, 0.9903], ["O", 0.1431, 0.9468, 0.5201], ["O", 0.1166, 0.0325, 0.8293], ["O", 0.5038, 0.2593, 0.0283], ["O", 0.8775, 0.4946, 0.1346], ["N", 0.2648, 0.5861, 0.3001], ["O", 0.4485, 0.7418, 0.7073], ["O", 0.8652, 0.7282, 0.7512], ["Mg", 0.55, 0.4073, 0.9204], ["Mg", 0.3619, 0.3339, 0.7526], ["O", 0.5764, 0.0654, 0.5317], ["Si", 0.1455, 0.4508, 0.6987], ["Mg", 0.3971, 0.5907, 0.7637], ["Si", 0.0393, 0.8992, 0.2399], ["Si", 0.5643, 0.552, 0.4261], ["Si", 0.0623, 0.7718, 0.0156], ["Si", 0.88, 0.2018, 0.1441], ["Si", 0.7782, 0.6779, 0.4172], ["O", 0.0623, 0.1633, 0.6143], ["O", 0.1576, 0.776, 0.9185]]}, "structure_after_r2scan": {"lattice_angstrom": [[12.439, -0.17, -0.081], [-0.17, 11.295, 0.066], [-0.081, 0.066, 11.708]], "sites_fractional": [["O", 0.5352, 0.9066, 0.3015], ["O", 0.0501, 0.8179, 0.359], ["Si", 0.3339, 0.5091, 0.0172], ["O", 0.5988, 0.4532, 0.0527], ["Si", 0.5475, 0.5388, 0.1441], ["Si", 0.9514, 0.4431, 0.2042], ["O", 0.6917, 0.3369, 0.8749], ["Mg", 0.1747, 0.6339, 0.8424], ["Mg", 0.4609, 0.1106, 0.5136], ["O", 0.6325, 0.6594, 0.4259], ["O", 0.547, 0.4963, 0.2803], ["O", 0.2885, 0.8968, 0.7377], ["Si", 0.6019, 0.958, 0.6425], ["Mg", 0.9767, 0.8748, 0.5002], ["O", 0.239, 0.5614, 0.697], ["Mg", 0.9054, 0.5568, 0.7826], ["O", 0.0407, 0.2543, 0.4112], ["Si", 0.7141, 0.7534, 0.1573], ["N", 0.3989, 0.9234, 0.4799], ["Mg", 0.0013, 0.0714, 0.9552], ["O", 0.2278, 0.3394, 0.2829], ["O", 0.8527, 0.9785, 0.8786], ["O", 0.4243, 0.5596, 0.1062], ["Mg", 0.178, 0.1863, 0.1367], ["O", 0.9359, 0.0255, 0.426], ["O", 0.4542, 0.2517, 0.6079], ["Mg", 0.7881, 0.4154, 0.548], ["O", 0.6146, 0.6625, 0.1379], ["O", 0.3658, 0.0347, 0.2597], ["O", 0.1012, 0.1948, 0.0004], ["O", 0.7082, 0.9537, 0.7262], ["Mg", 0.6682, 0.9116, 0.4414], ["Si", 0.7506, 0.311, 0.7546], ["O", 0.0708, 0.4932, 0.2251], ["O", 0.8464, 0.2618, 0.4958], ["O", 0.262, 0.9693, 0.0612], ["Mg", 0.4445, 0.1792, 0.2195], ["Si", 0.8824, 0.6222, 0.035], ["O", 0.3338, 0.2151, 0.1054], ["O", 0.8137, 0.5613, 0.4655], ["N", 0.1427, 0.0178, 0.2493], ["O", 0.402, 0.237, 0.3744], ["Mg", 0.9547, 0.8733, 0.8125], ["O", 0.572, 0.0919, 0.1593], ["Si", 0.8619, 0.0319, 0.3097], ["Si", 0.9113, 0.27, 0.3785], ["O", 0.9001, 0.4015, 0.3239], ["O", 0.0945, 0.4153, 0.5753], ["Si", 0.6315, 0.98, 0.22], ["O", 0.2001, 0.3333, 0.7454], ["Si", 0.3088, 0.5814, 0.4293], ["O", 0.0063, 0.6592, 0.0123], ["Mg", 0.1835, 0.7315, 0.3288], ["O", 0.3162, 0.44, 0.4706], ["Mg", 0.261, 0.8622, 0.5649], ["Mg", 0.2365, 0.9418, 0.8967], ["O", 0.5603, 0.4437, 0.5036], ["O", 0.3192, 0.1838, 0.8692], ["O", 0.6604, 0.3286, 0.6468], ["O", 0.3136, 0.5963, 0.912], ["O", 0.1027, 0.8022, 0.1573], ["N", 0.8844, 0.1758, 0.2704], ["O", 0.256, 0.696, 0.4885], ["Si", 0.2609, 0.9625, 0.1949], ["Mg", 0.5643, 0.935, 0.9801], ["N", 0.6736, 0.8896, 0.1142], ["O", 0.88, 0.1075, 0.0548], ["Mg", 0.886, 0.1262, 0.607], ["Si", 0.1002, 0.2792, 0.5364], ["O", 0.7711, 0.724, 0.2801], ["N", 0.7316, 0.0005, 0.3143], ["O", 0.952, 0.3335, 0.1161], ["Si", 0.4063, 0.9191, 0.3398], ["Si", 0.2995, 0.3139, 0.4037], ["O", 0.9245, 0.9402, 0.2177], ["Mg", 0.0834, 0.02, 0.6694], ["Mg", 0.8387, 0.9342, 0.047], ["Mg", 0.8007, 0.8196, 0.6556], ["N", 0.4783, 0.4357, 0.739], ["O", 0.8341, 0.4168, 0.712], ["O", 0.4379, 0.873, 0.9034], ["O", 0.6163, 0.8298, 0.5828], ["Si", 0.1998, 0.4737, 0.226], ["O", 0.8124, 0.7389, 0.0625], ["O", 0.9912, 0.8925, 0.9937], ["Mg", 0.1044, 0.0719, 0.4161], ["Si", 0.4126, 0.865, 0.7693], ["O", 0.8079, 0.7981, 0.485], ["Mg", 0.4734, 0.7649, 0.5421], ["Si", 0.5344, 0.369, 0.6276], ["O", 0.4399, 0.6218, 0.4412], ["O", 0.0607, 0.516, 0.7849], ["O", 0.8341, 0.5422, 0.9354], ["Si", 0.7571, 0.0534, 0.8217], ["O", 0.3053, 0.8412, 0.2687], ["N", 0.8001, 0.174, 0.7503], ["O", 0.3761, 0.3888, 0.9578], ["O", 0.4915, 0.9701, 0.7103], ["O", 0.7509, 0.2772, 0.1044], ["O", 0.6622, 0.057, 0.916], ["O", 0.22, 0.2347, 0.492], ["O", 0.2285, 0.4704, 0.0904], ["Mg", 0.1622, 0.2027, 0.8541], ["Mg", 0.6427, 0.1841, 0.0232], ["Mg", 0.7475, 0.4193, 0.0109], ["O", 0.9332, 0.9474, 0.6512], ["Si", 0.379, 0.2418, 0.9793], ["O", 0.1332, 0.9505, 0.5333], ["O", 0.1055, 0.0298, 0.8296], ["O", 0.5057, 0.229, 0.9698], ["O", 0.8718, 0.5411, 0.1509], ["N", 0.2577, 0.5811, 0.2983], ["O", 0.4336, 0.7401, 0.7042], ["O", 0.8904, 0.7261, 0.7557], ["Mg", 0.542, 0.3904, 0.8971], ["Mg", 0.3562, 0.2993, 0.7353], ["O", 0.6107, 0.0512, 0.5384], ["Si", 0.1474, 0.457, 0.7013], ["Mg", 0.3869, 0.5795, 0.7566], ["Si", 0.0488, 0.9006, 0.2452], ["Si", 0.5485, 0.5479, 0.4098], ["Si", 0.0705, 0.7871, 0.0214], ["Si", 0.8658, 0.2206, 0.1323], ["Si", 0.7661, 0.6788, 0.4154], ["O", 0.0475, 0.1791, 0.6178], ["O", 0.1579, 0.7827, 0.9227]]}, "run_times": ["r²SCAN and HSE06 on the channel in our DFT code, 2 runs (3 to 12 atoms): 22 to 28 s each on 16 vCPUs (AMD EPYC, Intel Xeon).", "melt, quench and vibrations of the glass with PET-MAD, 6 runs (126 atoms): 2,773 to 2,915 s each on 4 vCPUs (AMD EPYC).", "r²SCAN relaxation of the glass in our DFT code, 6 runs (126 atoms): 111 to 414 s each on 16 vCPUs (AMD EPYC).", "levels of the glass in our DFT code, once with HSE06 and twice with dielectric-dependent PBE0, 6 runs (126 atoms): 285 to 457 s each on 16 vCPUs (AMD EPYC).", "melt and quench of the film with PET-MAD, 16 runs (148 atoms): 2,473 to 2,885 s each on 4 vCPUs (AMD EPYC).", "relaxation of the sheet on the film with PET-MAD and D3, 16 runs (184 atoms): 605 to 832 s each on 4 vCPUs (AMD EPYC).", "r²SCAN+rVV10 relaxation of the stack in our DFT code, 16 runs (184 atoms): 73 to 186 s each on 16 vCPUs (AMD EPYC, Intel Xeon)."]}